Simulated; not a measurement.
{"formula": "CaLaPdZn", "space_group": "Amm2", "property": "surface energy and work function", "of": {"face": "(0 1 1)", "terminations": ["La, with Ca at 1.08 Å beneath it as cut", "Zn, with Pd at 0.55 Å beneath it as cut"]}, "method": {"name": "r²SCAN on a slab", "program": "dft", "known_error": "In our r²SCAN tests, work functions were 0.2 eV too low on average and up to 0.7 (37 faces of 16 crystals), and five elements' mean surface energies within 21% of measurement; compounds' are untested."}, "notes": ["The surface stress is rough: in our test on one face of a metal, it went from 0.8 to 1.9 N/m with the mesh and the thickness.", "The cut breaks 7.5 Ca–La (3.93 Å), 7.5 Ca–Zn (3.09 Å), 7.5 La–Pd (3.07 Å), 7.5 La–Zn (3.18 to 3.38 Å) and 3.8 Ca–Pd (3.22 Å) bonds per nm², for the two new faces together.", "The slab's two sides differ, so its energy and stress are their means, and any pair of numbers is in the order of the terminations.", "The slab is bare and stoichiometric. A learned potential (PET-OMat) chose its cut and starting positions, from which r²SCAN relaxed it, with its middle held. A reconstruction may have been missed, and no other thickness was tried."], "values": {"mean_surface_energy_J_per_m2": 0.92, "work_function_eV": [2.79, 3.71], "mean_tensile_surface_stress_averaged_over_directions_N_per_m": 0.3, "outer_atoms_move_out_from_slab_middle_A": [{"La": -0.21}, {"Zn": 0.15}]}, "structure": {"cell": {"a": 4.312, "b": 4.11, "c": 11.615}, "sites": [["Ca", "2a", 0, 0, 0], ["La", "2b", 0.5, 0, 0.2794], ["Pd", "2a", 0, 0, 0.7136], ["Zn", "2b", 0.5, 0, 0.5707]], "relaxed_in": "r²SCAN", "starting_structure": "a calculated one from the Alexandria database", "slab": {"atoms": 16, "thickness_A": 15.5, "surface_cell": {"a": 4.31, "b": 6.16, "gamma": 90.0}}}, "ground_state": {"method": "r²SCAN", "program": "dft", "energy_above_hull_meV_per_atom": 21, "magnetic_order": "none"}, "notes_on_the_results": {"notes": ["Another cut of this face gives 0.92 J/m², as the mean of its two sides."]}, "run_times": {"this_property": ["The learned potential PET-OMat, first guess at the structure, which DFT may not use (4 atoms): 9 s on 4 vCPUs (AMD EPYC).", "The learned potential PET-OMat, screening and relaxations of candidate slabs, 3 runs (at most 112 atoms): from 29 s (1 face) to 1.9 min (12 faces) on 16 vCPUs, summing to 2.9 min.", "r²SCAN relaxation in a fixed cell, 4 runs (cell with vacuum): from 27 s (12 atoms, 81 k-points, 4 steps) to 2.1 min (32 atoms, 27 k-points, 6 steps) on 16 vCPUs (Intel Xeon), summing to 4.2 min.", "r²SCAN single point, 6 runs: from 22 s (4 atoms, 3,136 k-points) to 2.4 min (32 atoms, 65 k-points, cell with vacuum) on 16 vCPUs, summing to 6.3 min.", "r²SCAN single point, 2 runs (4 atoms): 56 s (2,184 k-points) and 62 s (1,989 k-points) on 4 vCPUs (Intel Xeon).", "Together these used 3.7 vCPU-hours.", "These runs were for 4 cuts of its faces together."]}}